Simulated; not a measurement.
{"series": "A molecule parts over two of the surface's atoms (the proton's relay: none; the surface: bare InP(110); the atoms to which its halves are drawn: In and P)", "what_changes": "the etchant", "about": "These values are gathered from the members' own records, and the series may have further members that aren't given here. A pair of members is compared in the methods that have both. The methods disagree on it if two put it in opposite orders, each by more than any stated margin, and it's otherwise too close to tell if one is within that margin. Signs are counted likewise. A percentage is null where the mean size is within the margin. Agreement between methods doesn't show that they're right.", "quantities": [{"quantity": "the adsorption energy, in eV", "methods_and_checks": ["Plane-wave PAW DFT on slabs in VASP 6.6.1, with no zero-point terms. A learned potential proposed the structures, r²SCAN+rVV10 converged them, and any other method is a single point on those. This sort of step hasn't been checked against measurements. Where 17 saddles from the same search were set against experiments, mostly for small molecules on silicon and metals, r²SCAN+rVV10's energy from the gas was off by 0.38 eV on average (70% of their mean size), and too low in 16. These checks, and any counts of repeated searches, are from calculations in our DFT code, another code. The quickest 26 of 28 steps that were searched afresh in both codes had the same sort of outcome, though in one a search found only a part of the path. Their r²SCAN+rVV10 barriers and other energies differed by a mean 0.018 eV (under 2%), and by at most 0.05 eV but for two reaction energies (0.13 and 0.28 eV), whose searches probably found different products. The other 2 weren't compared. RPBE has no dispersion term, so can put a state that dispersion binds, as it does a large adsorbed molecule, far too high. The methods' agreement is therefore also counted without it."], "members": [{"member": "HCl", "r²SCAN+rVV10": -0.37, "HSE06-D3(BJ)": -0.38, "rev-vdW-DF2": -0.3, "RPBE": 0.04}, {"member": "HF", "r²SCAN+rVV10": -0.68, "HSE06-D3(BJ)": -0.6, "rev-vdW-DF2": -0.58, "RPBE": -0.32}], "agreement": {"margin": 0.03, "all methods but RPBE": {"on_each_member's_sign": {"agree": 2, "disagree": 0}, "on_each_pair's_order": {"agree": 1, "disagree": 0}}, "all methods": {"on_each_member's_sign": {"agree": 1, "disagree": 1}, "on_each_pair's_order": {"agree": 1, "disagree": 0}}, "HSE06-D3(BJ) against r²SCAN+rVV10": {"on_each_member's_sign": {"agree": 2, "disagree": 0}, "on_each_pair's_order": {"agree": 1, "disagree": 0}, "mean_difference": 0.035, "mean_absolute_difference_as_percent_of_the_mean_size": 8.6, "mean_absolute_difference_in_changes_between_members_as_percent_of_their_mean_size": 29.0}, "rev-vdW-DF2 against r²SCAN+rVV10": {"on_each_member's_sign": {"agree": 2, "disagree": 0}, "on_each_pair's_order": {"agree": 1, "disagree": 0}, "mean_difference": 0.085, "mean_absolute_difference_as_percent_of_the_mean_size": 16.2, "mean_absolute_difference_in_changes_between_members_as_percent_of_their_mean_size": 9.7}, "RPBE against r²SCAN+rVV10": {"on_each_member's_sign": {"agree": 1, "disagree": 1}, "on_each_pair's_order": {"agree": 1, "disagree": 0}, "mean_difference": 0.385, "mean_absolute_difference_as_percent_of_the_mean_size": 73.3, "mean_absolute_difference_in_changes_between_members_as_percent_of_their_mean_size": 16.1}}}, {"quantity": "the reaction energy, in eV", "methods_and_checks": ["Plane-wave PAW DFT on slabs in VASP 6.6.1, with no zero-point terms. A learned potential proposed the structures, r²SCAN+rVV10 converged them, and any other method is a single point on those. This sort of step hasn't been checked against measurements. Where 17 saddles from the same search were set against experiments, mostly for small molecules on silicon and metals, r²SCAN+rVV10's energy from the gas was off by 0.38 eV on average (70% of their mean size), and too low in 16. These checks, and any counts of repeated searches, are from calculations in our DFT code, another code. The quickest 26 of 28 steps that were searched afresh in both codes had the same sort of outcome, though in one a search found only a part of the path. Their r²SCAN+rVV10 barriers and other energies differed by a mean 0.018 eV (under 2%), and by at most 0.05 eV but for two reaction energies (0.13 and 0.28 eV), whose searches probably found different products. The other 2 weren't compared. RPBE has no dispersion term, so can put a state that dispersion binds, as it does a large adsorbed molecule, far too high. The methods' agreement is therefore also counted without it."], "members": [{"member": "HCl", "note": "Its path ends as Cl (on 1 In) + H (on 1 P). It's to the lowest product found, which is at another bond or site than the path. The path's own is -1.37 eV in r²SCAN+rVV10.", "r²SCAN+rVV10": -1.52, "HSE06-D3(BJ)": -1.55, "rev-vdW-DF2": -1.37, "RPBE": -0.99}, {"member": "HF", "note": "Its path ends as F (on 1 In) + H (on 1 P). It's to the lowest product found, which is at another bond or site than the path. The path's own is -0.77 eV in r²SCAN+rVV10.", "r²SCAN+rVV10": -0.93, "HSE06-D3(BJ)": -0.82, "rev-vdW-DF2": -0.81, "RPBE": -0.58}], "agreement": {"margin": 0.03, "all methods but RPBE": {"on_each_member's_sign": {"agree": 2, "disagree": 0}, "on_each_pair's_order": {"agree": 1, "disagree": 0}}, "all methods": {"on_each_member's_sign": {"agree": 2, "disagree": 0}, "on_each_pair's_order": {"agree": 1, "disagree": 0}}, "HSE06-D3(BJ) against r²SCAN+rVV10": {"on_each_member's_sign": {"agree": 2, "disagree": 0}, "on_each_pair's_order": {"agree": 1, "disagree": 0}, "mean_difference": 0.04, "mean_absolute_difference_as_percent_of_the_mean_size": 5.7, "mean_absolute_difference_in_changes_between_members_as_percent_of_their_mean_size": 23.7}, "rev-vdW-DF2 against r²SCAN+rVV10": {"on_each_member's_sign": {"agree": 2, "disagree": 0}, "on_each_pair's_order": {"agree": 1, "disagree": 0}, "mean_difference": 0.135, "mean_absolute_difference_as_percent_of_the_mean_size": 11.0, "mean_absolute_difference_in_changes_between_members_as_percent_of_their_mean_size": 5.1}, "RPBE against r²SCAN+rVV10": {"on_each_member's_sign": {"agree": 2, "disagree": 0}, "on_each_pair's_order": {"agree": 1, "disagree": 0}, "mean_difference": 0.44, "mean_absolute_difference_as_percent_of_the_mean_size": 35.9, "mean_absolute_difference_in_changes_between_members_as_percent_of_their_mean_size": 30.5}}}]}